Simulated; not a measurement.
{"formula": "Hf2TaNbC4", "space_group": "P2/m", "property": "plasma frequency and Fermi velocity", "method": {"name": "r²SCAN", "program": "The DFT code and BoltzTraP2 26.3.1", "known_error": "In our tests on 28 metals, its plasma frequencies missed the measured ones by 13% in the median and were mostly too high, most of all in the magnets Fe and FeSn, at 1.7 and 2.6 times the measured."}, "notes": ["BoltzTraP2 interpolated the bands from 11790 irreducible k-points. The sums over the Fermi surface are at 300 K, without spin–orbit coupling. The plasma frequency is Drude's, unscreened. All electrons are taken to have one mean free path λ, which isn't calculated. Correlations that make electrons heavier are left out."], "structure": {"cell": {"a": 5.567, "b": 3.213, "c": 5.582, "beta": 109.46}, "sites": [["Hf", "1a", 0, 0, 0], ["Hf", "1e", 0.5, 0.5, 0], ["Ta", "1f", 0, 0.5, 0.5], ["Nb", "1g", 0.5, 0, 0.5], ["C", "2m", 0.2454, 0, 0.7412], ["C", "2n", 0.2511, 0.5, 0.2579]], "relaxed_in": "r²SCAN", "starting_structure": "a calculated one from the Alexandria database"}, "values": {"plasma_frequency_eV": 5.98, "rms_fermi_velocity_1e5_m_per_s": 7.5, "resistivity_times_mean_free_path_1e-16_ohm_m2": 10.6, "lowest_plasma_frequency_eV": 5.87, "highest_plasma_frequency_eV": 6.13, "resistivity_times_mean_free_path_along_best_axis_1e-16_ohm_m2": 10.1, "resistivity_times_mean_free_path_along_worst_axis_1e-16_ohm_m2": 11.0}, "ground_state": {"method": "r²SCAN", "program": "dft", "energy_above_hull_meV_per_atom": 0, "magnetic_order": "none"}, "notes_on_the_results": {"notes": ["The plasma frequency is 6.13 eV at 7° from the normal to the ab plane, 5.95 at 7° from a and 5.87 along b, with a root mean square of 5.98. On their own k-mesh, these sums have 0.29 states per eV and atom at the Fermi level.", "The resistivity times λ is 10.1 × 10⁻¹⁶ Ω m² normal to the ab plane, 10.8 along a and 11.0 along b, with a harmonic mean of 10.6."]}, "run_times": {"this_property": ["r²SCAN single point with band energies, 15 runs (8 atoms, 432 k-points): from 9 s (bands at 216 k-points) to 24 s (bands at 1,965 k-points) on 16 vCPUs (AMD EPYC), summing to 4.2 min.", "BoltzTraP2, band interpolation and Boltzmann transport, 3 runs (8 atoms, 6 bands): from 7 s (216 irreducible k-points) to 14 s (1,584 irreducible k-points) on 4 vCPUs (AMD EPYC), summing to 29 s.", "BoltzTraP2, band interpolation and Boltzmann transport, 2 runs (8 atoms, 6 bands): 42 s (4,137 irreducible k-points) and 6.6 min (11,790 irreducible k-points) on 32 vCPUs (Intel Xeon).", "Together these used 5.0 vCPU-hours."]}}